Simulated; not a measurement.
{"formula": "TaPdCu", "space_group": "P-6m2", "property": "optical response and colour of a metal", "method": {"name": "r²SCAN", "program": "dft", "known_error": "In our tests on 21 metals, its reflectance near 633 nm missed the measured one by 4 percentage points in the median, but by 19 to 28 in copper, TiN and AuAl₂, and in an earlier test by 38 in VN."}, "notes": ["The spectrum is that of independent particles, without local fields or spin–orbit coupling. The free electrons' damping isn't calculated, but taken as 0.1 eV. The transitions between bands are smeared by 0.1 eV, and their lifetimes, which would smooth peaks and dips, are left out.", "A reflectance is a flat surface's at normal incidence, and the colour is that of its mirror reflection in daylight. They and ε are means over polarisations. The film is free-standing and has that mean ε, and the sunlight is AM1.5G. The sphere is far smaller than the wavelength, and a value for a range is a mean over photon energy.", "r²SCAN puts the filled d bands of Cu too high, so any transitions from them begin too low, in a true metal by some tenths of an eV.", "The lowest plasmon is taken as the first energy at which ε₁ rises through zero with an ε₂ under 2, or under 5 if that zero is sharp. The strongest peak of energy loss can lie far higher. Over 8 eV ε₁ often grazes zero, so the plasmon can be many eV wide, and another zero could have counted. Its energy hasn't been tested against measurement."], "values": {"unscreened_plasma_energy_of_free_electrons_eV": 5.98, "least_unscreened_plasma_energy_over_polarisations_eV": 5.51, "polarisation_of_plasmon_and_onset": "along c", "lowest_plasmon_eV": 14.42, "interband_onset_eV": null, "reflectance_percent": {"450 nm": 57, "550 nm": 59, "633 nm": 53, "650 nm": 53}, "permittivity_at_633_nm": {"ε1": 7.1, "ε2": 24}, "interband_ε2": {"0.5 eV": 38, "0.75 eV": 28, "1 eV": 22, "1.25 eV": 21, "1.5 eV": 18, "2 eV": 25, "3 eV": 20, "5 eV": 8.6}, "colour_CIELAB": {"L*": 80, "a*": -3, "b*": 1, "C*": 3}, "sunlight_absorbed_by_an_opaque_piece_percent": 40, "daylight_through_a_10_nm_film_percent": 16, "width_of_hyperbolic_range_eV": 0.0, "absorption_of_a_small_sphere_in_water_um2_per_um3": {"400 to 700 nm": 11, "700 to 1350 nm": 5.9}, "mean_interband_ε2_from_800_to_2500_nm": 25}, "structure": {"cell": {"a": 4.337, "c": 2.694}, "sites": [["Ta", "1a", 0, 0, 0], ["Pd", "1d", "1/3", "2/3", 0.5], ["Cu", "1f", "2/3", "1/3", 0.5]], "relaxed_in": "r²SCAN", "starting_structure": "a calculated one from the Alexandria database"}, "ground_state": {"method": "r²SCAN", "program": "dft", "energy_above_hull_meV_per_atom": 94, "magnetic_order": "none"}, "notes_on_the_results": {"notes": ["The free electrons' plasma energy is 5.98 eV (5.5 across c and 6.8 along c). The plasmon is given for light polarised along c, where the crystal conducts best. That polarisation's ε₁ first rises through zero at 1.90 eV, but with an ε₂ of 27 that is too damped to count as a plasmon. The lowest zero that is sharp, or has little loss, is the plasmon at 14.42 eV.", "Up to 8 eV, the mean ε₂ of the transitions between bands has local peaks of 30 at 2.2 eV and 7.8 at 6.2 eV. For light polarised along c, the ε₂ of the transitions between bands is already over 1 at 0.3 eV, the lowest energy that is looked at, so no onset is given. A clear window, in which it stays under 1 just above the plasmon, is looked for only where the plasmon lies under 5 eV.", "At 633 nm, depending on the polarisation, it reflects 51% across c and 56% along c, a contrast of 5 points.", "Between 0.5 and 5 eV, a small sphere of it in water absorbs with its most prominent peak at 1.40 eV, where its cross-section for each volume is 7.8 μm² per μm³ and ε is 1.3 + 14i for the polarisation that absorbs most. By 5 eV that cross-section has risen further, to 63. The sphere's plasmon needs ε₁ near −3.5 and a small ε₂.", "From 2.13 eV to 3.05 eV, ε₁ is negative for one polarisation and positive for another, and that is the widest of several such stretches. But to count as hyperbolic it has to be larger in size than ε₂ in both, and no such range is 0.05 eV wide. Within that stretch it comes nearest at 2.18 eV, where ε is 4.0 + 24i across c and −7.4 + 41i along c."]}, "run_times": {"this_property": ["r²SCAN single point with independent-particle optics (3 atoms, 1,600 k-points, 51 bands, k·p interpolation between the k-points): 32 s on 4 vCPUs (AMD EPYC)."]}}